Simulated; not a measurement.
{"formula": "Cu2MgSnS4", "space_group": "I-42m", "property": "point defect", "of": {"defect": "S vacancy"}, "method": {"name": "HSE06 supercell at one k-point, with the atoms held where r²SCAN left them after a search in PBEsol, and corrected for its size", "program": "VASP 6.6.1, with our DFT code for the band gap and the permittivities, and pydefect 0.10.1 for the correction", "known_error": "Seven anion vacancies' levels were 0.5 eV from measured ones on average."}, "notes": ["Charges from +2 to 0 were calculated, in a supercell of 48 atoms whose images lie 10.3 Å apart. There, at one mean-value k-point, away from Γ, VASP relaxed six defect structures with PBEsol, and then, with r²SCAN, the best at each charge that the defect held. A relaxation stops, often at its first step in the second functional, once it is predicted to gain under 4 meV more in the first or 8 meV in the second, and that gain is counted. One that runs out of steps may have up to 50 meV left. The size correction (after Kumagai and Oba) uses a static permittivity of 9.9 to 10.2 by axis.", "The remaining notes are on the crystal's structure and ground state.", "r²SCAN puts Cu's and Ag's filled d levels too high, so such a compound's gap is typically 0.6 to 1.1 eV too narrow, and can close."], "caution": "Some of these results are doubtful; see the notes after them.", "values": {"host_band_gap_eV": 1.48, "stable_charges": [0], "further_charges_may_be_stable": true, "transition_levels": []}, "structure": {"cell": {"a": 5.523, "c": 10.813}, "sites": [["Cu", "4d", 0, 0.5, 0.25], ["Mg", "2a", 0, 0, 0], ["Sn", "2b", 0, 0, 0.5], ["S", "8i", 0.2484, 0.2484, 0.3641]], "relaxed_in": "r²SCAN", "starting_structure": "a calculated one, made by putting other elements into a structure from the Materials Project or the Crystallography Open Database and relaxing it with the learned potential PET-OMat"}, "ground_state": {"method": "r²SCAN", "program": "our DFT code", "energy_above_hull_meV_per_atom": 19, "magnetic_order": "none"}, "notes_on_the_results": {"notes": ["VASP then ran HSE06 on one of the defect's structures and on the perfect cell, with the atoms held. Those are the states that were stable in r²SCAN or might become so, and the hybrid hasn't tested any other charge. The valence-band top is the perfect cell's highest level, moved by r²SCAN's step from its k-point to the true top, and the gap of 1.5 eV is HSE06's by our DFT code. These values leave out spin–orbit coupling, which narrows the ground state's gap by 0.03 eV.", "The defect is neutral at every Fermi level, with no level found in the gap. No positive state was found to be stable in the gap. No negative state was found to be stable in the gap.", "Counting from the valence-band top, the study from r²SCAN's energies, in the same gap, has no level in the gap.", "At a charge of 0, its 2 nearest Cu (at first 2.31 Å away) move about 0.6 Å outwards, its nearest Sn (at first 2.43 Å away) moves about 0.5 Å inwards, and its nearest Mg (at first 2.45 Å away) moves by under 0.05 Å on average.", "No run was made at a negative charge, since the search stops where PBEsol shows no level of the defect's own for more electrons, so such a state isn't ruled out."]}, "run_times": {"this_property": ["Our DFT code, HSE06 single point with band energies (8 atoms, 5×5×5 k-mesh, bands at 1 k-point): 47 s on 16 vCPUs (AMD EPYC).", "Our DFT code, r²SCAN single point with band energies (8 atoms, 147 k-points, bands at 4 k-points): 9 s on 4 vCPUs (AMD EPYC).", "Our DFT code, r²SCAN DFPT Γ-point phonons, permittivity and Born charges with their ground state (8 atoms, 245 k-points, 980-point k-mesh for the density and further k-points of its own for the field's response): 80 s on 16 vCPUs (AMD EPYC).", "pydefect, finite-size charge corrections, 3 runs: 2 to 3 s each on 4 vCPUs (AMD EPYC), summing to 8 s.", "Its runs, timed or not, include those on the perfect crystal, and the semilocal search for the defect's structures."]}}